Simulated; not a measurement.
{"formula": "Na2PdS2", "space_group": "Cmc2_1", "property": "electronic permittivity and Born charges", "method": {"name": "HSE06 perturbation theory, with the ions held, on the structure from r²SCAN", "program": "dft", "known_error": "In our tests of HSE06 on 19 crystals without moments, the electronic permittivity was typically 2% from the measured one, and at worst 35% too low."}, "notes": ["The indices and the reflectance, at normal incidence, hold well below the gap and above the vibrations, and the polarisability is by Clausius and Mossotti's relation. A single permittivity is a mean over directions, and the single index and the reflectance follow from the mean electronic permittivity. The principal indices are listed lowest first, and the birefringence is their spread.", "Tensors have x along a and y in the plane of a and b, and a Born tensor is that of the atom at its site's listed position, with a row for each direction of the field. An element's sites are numbered in the structure's order.", "The structure's stability wasn't tested in HSE06.", "The remaining notes are on the crystal's structure and ground state.", "The gap in r²SCAN is typically 20 to 30% too narrow, by our tests."], "caution": "Some of these results are doubtful; see the notes after them.", "values": {"electronic_permittivity": 5.57, "refractive_index": 2.36, "principal_refractive_indices": [2.001, 2.135, 2.854], "birefringence": 0.852, "reflectance_below_the_gap": 0.164, "electronic_polarisability_Å3_per_formula_unit": 14.4, "electronic_permittivity_tensor": [[8.14, 0, 0], [0, 4.01, 0], [0, 0, 4.56]], "born_charges_e": [{"site": "Na1", "mean": 1.15, "tensor": [[0.98, 0, 0], [0, 1.37, 0.27], [0, -0.03, 1.1]]}, {"site": "Na2", "mean": 1.29, "tensor": [[1.19, 0, 0], [0, 1.3, -0.18], [0, 0.1, 1.36]]}, {"site": "Pd", "mean": 0.82, "tensor": [[2.79, 0, 0], [0, -0.34, -0.43], [0, -0.44, 0]]}, {"site": "S1", "mean": -1.6, "tensor": [[-2.42, 0, 0], [0, -1.18, 0.05], [0, -0.11, -1.2]]}, {"site": "S2", "mean": -1.66, "tensor": [[-2.55, 0, 0], [0, -1.16, 0.07], [0, -0.09, -1.26]]}]}, "structure": {"cell": {"a": 3.552, "b": 10.323, "c": 10.87}, "sites": [["Na", "4a", 0, 0.068, 0], ["Na", "4a", 0, 0.3268, 0.2103], ["Pd", "4a", 0, 0.366, 0.8742], ["S", "4a", 0, 0.046, 0.2574], ["S", "4a", 0, 0.2202, 0.4932]], "relaxed_in": "r²SCAN", "starting_structure": "a calculated one from the Materials Project"}, "ground_state": {"method": "r²SCAN", "program": "dft", "energy_above_hull_meV_per_atom": 0, "magnetic_order": "none"}, "notes_on_the_results": {"notes": ["Those differ slightly, which adds to the error of any difference between the runs, and can by itself fail a check.", "The field's first k-mesh was too coarse, so HSE06's response is from a finer one.", "Where the gap without exact exchange is narrow or closed, as it is here, HSE06's electronic permittivity can be far off.", "The remaining notes are on the crystal's structure and ground state.", "An estimate puts this formula's other structure higher. It rests on a stored DFT result in the DFT code's r²SCAN+rVV10, shifted by a fit to the scale of the DFT code's r²SCAN. Only the shift depends on a structure that a learned potential relaxed."]}, "run_times": {"this_property": ["HSE06 single point (10 atoms, 24 k-points): 13 s on 16 vCPUs (AMD EPYC).", "HSE06 DFPT permittivity and Born charges with their ground state (10 atoms, 24 k-points): 7.8 min on 16 vCPUs (AMD EPYC).", "r²SCAN DFPT permittivity and Born charges with their ground state (10 atoms, 24 k-points): 72 s on 4 vCPUs (AMD EPYC).", "r²SCAN DFPT permittivity and Born charges with their ground state (10 atoms, 80 k-points, further k-points of its own for the field's response): 28 s on 16 vCPUs (AMD EPYC).", "HSE06 DFPT permittivity and Born charges with their ground state (10 atoms, 96 k-points, further k-points of its own for the field's response): 88 s on 32 vCPUs (AMD EPYC).", "Together these used 3.1 vCPU-hours."]}}